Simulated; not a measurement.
{"formula": "Ta5Rh4Ir", "space_group": "P4/mmm", "property": "Mössbauer parameters", "of": {"nucleus": "193Ir"}, "method": {"name": "r²SCAN", "program": "dft", "known_error": "These runs use's own PAW data, which differ from the ground state's."}, "notes": ["Spin–orbit coupling is left out, which can move the gradients at and beside Ta and Ir. In our tests it moved some heavy elements' by next to nothing, and Bi's in Bi₂Se₃ by over half."], "values": {"sites": {"Ir": {"isomer_shift_mm_per_s": 0.95, "quadrupole_splitting_mm_per_s": -0.06, "Vzz_1e21_V_per_m2": -0.39, "asymmetry": 0, "Vzz_axis": "along c"}}}, "structure": {"cell": {"a": 2.863, "c": 19.103}, "sites": [["Ta", "1a", 0, 0, 0], ["Ta", "2g", 0, 0, 0.1995], ["Ta", "2g", 0, 0, 0.3996], ["Rh", "2h", 0.5, 0.5, 0.1001], ["Rh", "2h", 0.5, 0.5, 0.299], ["Ir", "1d", 0.5, 0.5, 0.5]], "relaxed_in": "r²SCAN", "starting_structure": "a calculated one from the Alexandria database"}, "ground_state": {"method": "r²SCAN", "program": "dft", "energy_above_hull_meV_per_atom": 64, "magnetic_order": "none"}, "notes_on_the_results": {"notes": ["The parameters are for atoms at rest. Velocities are for the γ ray of 73 keV. The splitting has the sign of eQVzz, for the ground level's tabulated quadrupole moment Q of +751 mb (Stone, IAEA, INDC(NDS)-0833, 2021).", "By Löwdin's projections in the DFT code, Ir's d orbitals hold 7.90 electrons, and dxy + dx²−y² − (dxz + dyz)/2 − dz² is +0.02, with z along the axis of Vzz. These counts move charge from anions to cations, so they compare only between sites with like neighbours, and to about 0.03 electron. A positive imbalance makes Vzz more positive, but uneven p orbitals, which aren't counted, often outweigh it.", "The isomer shift is against Ir metal, from the density at the nucleus by a straight line that is fitted to the measured shifts of 7 sites. So few sites make the known error itself unsure, and five of them are complex ions, which we calculated in salts of our own choice."]}, "run_times": {"this_property": ["r²SCAN single point with electric field gradients (10 atoms, 2,352 k-points): 2.8 min on 4 vCPUs (Intel Xeon).", "r²SCAN single point with electric field gradients on a coarser k-mesh as a check (10 atoms, 1,296 k-points): 86 s on 4 vCPUs (Intel Xeon).", "r²SCAN single point (10 atoms, 576 k-points): 37 s on 4 vCPUs (Intel Xeon).", "Together these used 19 vCPU-minutes."]}}